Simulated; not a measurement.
{"formula": "Sr3Mn2O6", "space_group": "R-3c", "property": "band gap and magnetic moments under pressure", "method": {"name": "r²SCAN+U (U = 1.7 eV on Mn), from cells of slightly less and more volume with the shape and atoms relaxed, at 0 K", "program": "dft", "known_error": "In our tests of r²SCAN on nine mostly stiff crystals without moments, the gap's dE/d ln V was on average 1.0 eV from the measured one and its dE/dP 7 meV per GPa, though a soft crystal's error per GPa can be many times that, and those tests say nothing of a magnet's slopes."}, "notes": ["The remaining notes are on the crystal's structure and ground state.", "In our tests on oxides, the gap in r²SCAN with a U missed measured ones by 0.5 eV on average, and was about as often too wide as too narrow.", "r²SCAN+U can choose the wrong magnetic order, or give one to a crystal that really has none."], "caution": "Some of these results are doubtful; see the notes after them.", "values": {"gap_slope_with_pressure_meV_per_GPa": 1.1, "gap_slope_with_log_volume_eV": -0.13, "least_direct_gap_slope_with_log_volume_eV": 3.81, "log_moment_slope_with_log_volume": 0.26, "hydrostatic_bulk_modulus_GPa": 121}, "structure": {"cell": {"a": 9.598, "c": 10.99}, "sites": [["Sr", "18e", 0.3626, 0, 0.25], ["Mn", "6a", 0, 0, 0.25], ["Mn", "6b", 0, 0, 0], ["O", "36f", 0.0198, 0.1696, 0.394]], "relaxed_in": "r²SCAN+U (U = 1.7 eV on Mn)", "starting_structure": "a guess, made by putting other elements into another crystal's structure, and relaxing or resizing it with learned potentials"}, "ground_state": {"method": "r²SCAN+U", "program": "dft", "energy_above_hull_meV_per_atom": 4, "band_gap_eV": 1.91, "magnetic_order": "ferrimagnetic", "kind_of_order_is_decided_in_this_method": false}, "notes_on_the_results": {"notes": ["With 2% less and more volume (steps of 0.02 in ln V), and the shape and atoms relaxed, in the same magnetic order, the pressure changes by +2.53 and −2.32 GPa, which is a bulk modulus of 121 GPa. Each 1% of volume changes a by 0.35% and c by 0.30%.", "The r²SCAN+U gap changes by +2 meV when squeezed and by −3 meV when stretched, so dE/d ln V is −0.13 eV and dE/dP is 1.1 meV per GPa.", "The least direct gap changes by −77 meV when squeezed and by +75 meV when stretched, so its dE/d ln V is 3.81 eV and its dE/dP is −31.4 meV per GPa.", "The integral of the spin density's size, which is 0.74 μB per atom, changes by −0.51% when squeezed and by +0.52% when stretched, so d ln m/d ln V is 0.26. The net moment doesn't change.", "A slope of under 1 eV in the volume is within the method's error, so even its sign is unsure.", "The remaining notes are on the crystal's structure and ground state.", "The magnetic order is undecided, since the lowest states are too close to rank with confidence."]}, "run_times": {"this_property": ["r²SCAN+U relaxation in a fixed cell, 5 runs (22 atoms, 128 k-points, spin-polarised): from 17 s (2 steps) to 27 s (3 steps) on 16 vCPUs (AMD EPYC), summing to 1.7 min.", "r²SCAN+U single point with band energies, 3 runs (22 atoms, 128 k-points, bands at 28 k-points, spin-polarised): 21 to 24 s each on 16 vCPUs (AMD EPYC), summing to 66 s.", "Together these used 45 vCPU-minutes."]}}